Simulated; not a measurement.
{"material": "amorphous SiO₂/largely crystalline HfO₂ with an oxide layer of 50% Ge and 50% Ti", "family": "dipole layers between amorphous silica and largely crystalline hafnia", "design": {"dopant": "Ge", "codopant": "Ti", "share": 50}, "added_cations_1e14_per_cm2": {"Ge": 3.63, "Ti": 3.63}, "method": "Learned potentials made this structure. NEP89 quenched the two films, and PET-MAD relaxed them, and then, with every mass set to 25 u, melted the middle of the stack at 5000 K, held it at 3200 K for 4.5 ps, cooled it to 1400 K in 9 ps and then to 100 K, and relaxed it. r²SCAN at 500 eV (PAW, Γ point, dipole correction) then relaxed it for up to 12 steps, towards 0.12 eV/Å. Atoms tagged 0 stayed where the potentials put them, and those tagged 2 moved as one body. The undoped stacks' and crystalline oxides' values were calculated beforehand in the DFT code, with the same PAW files. A threshold shift is the vacuum step of a blank, which is the same stack with a layer of HfO₂, less this stack's.", "check_against_measurements": "This method missed its check: for six elements, differences between mean shifts were 0.32 V off, where 0.25 was allowed and predicting no change gives 0.44. That supports a large change's direction, and not its size. The other quantities are unchecked. No measured shift was compared for Ge. Measured with Ti alone, in other stacks: about +0.25 V for 1 nm of its oxide (Maeng et al., Applied Physics Letters 96, 082905, 2010).", "limits": "There is no silicon channel, gate metal or fixed charge, and the layer was put at the interface by hand. The potentials have no explicit long-range electrostatics. PET-MAD's energies favour large dipoles more than r²SCAN's do, so it probably exaggerates differences between layers. The slab's free faces can set its gap. The melt's height is fixed by an assumed volume for each oxide, which the added thickness mostly repeats.", "note": "This is one small glass. Its step scatters from glass to glass by 0.6 to 1.2 V, depending on the layer, so only the mean of many is a prediction. A state's shares are as the DFT code divides it among the atoms, and another division would give other shares.", "zero_of_the_shifts": "The blank only adds HfO₂ to HfO₂, which should shift nothing, yet its vacuum step lies 0.26 ± 0.05 V from that of the stack with no layer, for an unknown cause. So the zero of these shifts is unsure by about that much, and those from the blank were mostly more negative than the measured ones. This layer's mean shift is negative from the blank and positive from the stack with no layer, so the calculation doesn't show which way it moves a threshold.", "threshold_shift_of_all_cells_V": {"mean": -0.12, "standard_error": 0.07, "cells": 124, "mean_from_the_stack_with_no_layer": 0.134}, "r2SCAN": {"vacuum_step_hafnia_less_silica_eV": -3.102, "slab_gap_eV": 1.486, "highest_filled_state_shares": {"O": 0.96, "Si": 0.04, "Hf": 0.0, "Ge": 0.0, "Ti": 0.0}, "lowest_empty_state_shares": {"O": 0.2, "Si": 0.0, "Hf": 0.03, "Ge": 0.0, "Ti": 0.77}, "threshold_shift_V": 2.186, "largest_force_left_eV_per_angstrom": 0.073, "dopants": {"Ge": {"effective_coordination_number": 4.2, "oxygen_bond_angstrom": 1.777, "share_of_its_oxygens_on_Si": 0.13, "share_of_its_oxygens_on_Hf": 0.67}, "Ti": {"effective_coordination_number": 4.29, "oxygen_bond_angstrom": 1.87, "share_of_its_oxygens_on_Si": 0.28, "share_of_its_oxygens_on_Hf": 0.61}}, "Si_O_Si_bridges": 43, "oxygens_on_one_Si": 11, "O_O_bonds": 0}, "structure_from_the_learned_potentials": {"cell_angstrom": [10.5, 10.5, 30.0], "elements": "O O O O O O O O O O Si O O Si O Si O Si Si Si O O Si O Si Si O O O O O O O O O Si Si Si Si O O O O Si Si Si Si O O O O O O Si O Si Si Si O Si Si O O O Si O O O O O O O O O Hf O O Hf O O O O Hf Hf O Hf Hf O O O O O O O Hf Hf Hf O O O Hf O O O O Hf O O O O O Hf Hf O O O O Hf O O O Hf Hf O O Hf Hf O O O Hf O Hf O O Hf Hf O Hf O Hf O O O O O O Ge O Ti Ti Ti O O Ti O O O O O Ge O Ge Ge O O O O", "tags": "111111010110011001101100110001111110100000001100101011010100010101000000212212122222111121121111122112211112221212222211212122112222211111212211111111111111111111111111", "positions_angstrom": [[4.11, 6.961, 13.969], [1.808, 6.021, 16.902], [9.584, 10.039, 11.242], [1.211, 0.783, 10.464], [1.396, 8.049, 14.944], [10.291, 4.019, 10.757], [4.453, 9.65, 7.18], [9.724, 2.562, 14.713], [8.537, 1.467, 6.732], [8.968, 6.308, 11.541], [3.955, 7.815, 12.595], [7.376, 3.233, 5.419], [0.946, 4.693, 7.42], [2.638, 3.396, 13.252], [6.161, 0.15, 11.067], [6.876, 3.673, 9.342], [5.668, 2.308, 6.944], [8.336, 1.741, 14.555], [0.825, 2.587, 10.817], [7.638, 4.477, 6.46], [7.626, 4.565, 10.428], [6.958, 2.119, 9.778], [7.037, 1.801, 6.204], [3.736, 7.984, 9.239], [2.871, 2.583, 15.966], [0.006, 10.348, 9.926], [4.227, 7.091, 6.832], [0.634, 2.072, 7.012], [2.06, 8.692, 7.314], [6.014, 5.33, 14.648], [6.935, 6.468, 16.825], [4.293, 6.791, 11.359], [8.525, 0.644, 13.386], [10.268, 1.992, 12.018], [4.082, 6.162, 16.44], [10.15, 5.696, 7.444], [8.818, 7.403, 12.706], [1.544, 3.213, 7.75], [5.978, 0.838, 9.591], [6.539, 0.26, 5.827], [0.088, 8.867, 9.146], [5.784, 6.479, 8.809], [7.687, 3.846, 7.958], [4.573, 2.698, 8.07], [6.376, 9.167, 11.687], [5.002, 7.291, 9.964], [0.469, 8.68, 7.564], [9.09, 5.178, 6.319], [6.223, 8.228, 10.398], [5.279, 3.87, 8.984], [5.062, 8.983, 12.64], [10.352, 9.984, 6.788], [2.075, 3.047, 11.835], [9.898, 0.523, 12.491], [9.738, 0.863, 8.919], [1.065, 8.749, 13.465], [5.798, 6.813, 7.202], [9.185, 5.124, 10.424], [4.536, 1.378, 9.025], [9.944, 0.983, 7.318], [3.575, 8.362, 7.65], [7.684, 8.564, 12.449], [6.461, 5.6, 6.373], [5.33, 8.472, 15.684], [6.073, 9.755, 7.043], [2.43, 8.416, 12.611], [9.519, 5.755, 8.937], [6.605, 8.215, 6.891], [3.15, 3.108, 7.409], [6.627, 10.364, 8.459], [1.504, 2.949, 9.337], [10.481, 7.232, 7.047], [4.615, 1.346, 22.764], [0.585, 10.319, 13.478], [1.113, 8.068, 24.154], [1.11, 9.322, 22.57], [8.52, 0.959, 16.018], [6.362, 5.483, 23.053], [2.712, 4.877, 20.829], [1.115, 6.596, 22.766], [6.361, 4.108, 24.524], [8.109, 9.324, 22.571], [9.862, 5.485, 23.054], [4.614, 2.816, 24.155], [4.295, 10.244, 18.689], [0.968, 3.894, 20.498], [0.276, 1.503, 16.009], [9.467, 2.679, 20.306], [8.112, 6.599, 22.763], [6.365, 5.337, 20.936], [6.318, 2.888, 20.162], [1.116, 4.07, 22.574], [4.287, 3.456, 13.229], [6.438, 10.445, 20.904], [3.233, 6.825, 18.429], [1.366, 8.867, 20.494], [2.777, 1.033, 18.971], [2.864, 1.668, 24.581], [2.862, 4.109, 24.532], [2.98, 8.545, 17.199], [7.908, 3.906, 20.498], [9.858, 1.67, 24.581], [2.864, 6.92, 24.581], [6.372, 7.942, 20.67], [9.602, 5.211, 16.187], [6.528, 6.543, 19.188], [4.327, 3.228, 15.967], [6.362, 9.36, 24.529], [8.113, 1.351, 22.755], [4.613, 6.598, 22.762], [2.9, 10.438, 20.865], [9.86, 0.234, 23.054], [2.553, 6.371, 15.027], [6.361, 6.917, 24.58], [9.862, 6.919, 24.58], [4.619, 9.323, 22.569], [4.61, 4.071, 22.572], [2.862, 0.234, 23.054], [3.226, 7.883, 20.306], [1.108, 10.013, 18.811], [1.112, 1.346, 22.77], [4.805, 9.234, 20.457], [4.614, 8.068, 24.153], [9.936, 5.259, 20.953], [2.863, 9.361, 24.522], [8.113, 2.818, 24.15], [4.65, 4.004, 20.382], [8.549, 10.446, 18.673], [8.113, 4.076, 22.568], [6.367, 1.667, 24.578], [8.112, 8.068, 24.155], [9.861, 4.111, 24.525], [6.365, 0.231, 23.053], [8.212, 8.736, 16.114], [10.086, 7.482, 17.262], [9.796, 6.621, 19.267], [8.114, 9.25, 20.443], [8.134, 7.808, 18.958], [1.112, 2.819, 24.158], [2.35, 2.219, 14.447], [2.863, 5.481, 23.058], [9.858, 9.361, 24.526], [9.952, 8.028, 20.685], [3.675, 2.706, 19.279], [6.163, 10.464, 17.123], [9.808, 0.03, 20.924], [8.139, 5.257, 19.017], [5.562, 6.714, 15.671], [6.945, 2.533, 14.454], [10.039, 1.19, 19.422], [1.016, 8.686, 17.164], [8.616, 6.94, 16.016], [10.335, 7.948, 12.848], [0.345, 10.03, 16.296], [5.496, 3.632, 14.543], [8.474, 6.824, 14.216], [4.682, 5.478, 18.987], [2.558, 1.27, 16.87], [2.132, 4.798, 13.951], [0.44, 4.771, 18.728], [4.851, 9.246, 17.223], [1.481, 3.411, 16.429], [0.537, 4.8, 16.991], [7.872, 10.159, 17.026], [5.115, 7.937, 18.441], [1.275, 7.376, 19.016], [1.245, 1.965, 19.956], [10.194, 1.964, 17.768]]}, "structure_after_r2SCAN": {"cell_angstrom": [10.5, 10.5, 30.0], "elements": "O O O O O O O O O O Si O O Si O Si O Si Si Si O O Si O Si Si O O O O O O O O O Si Si Si Si O O O O Si Si Si Si O O O O O O Si O Si Si Si O Si Si O O O Si O O O O O O O O O Hf O O Hf O O O O Hf Hf O Hf Hf O O O O O O O Hf Hf Hf O O O Hf O O O O Hf O O O O O Hf Hf O O O O Hf O O O Hf Hf O O Hf Hf O O O Hf O Hf O O Hf Hf O Hf O Hf O O O O O O Ge O Ti Ti Ti O O Ti O O O O O Ge O Ge Ge O O O O", "tags": "111111010110011001101100110001111110100000001100101011010100010101000000212212122222111121121111122112211112221212222211212122112222211111212211111111111111111111111111", "positions_angstrom": [[4.113, 6.906, 13.955], [1.774, 5.925, 16.844], [9.598, 10.014, 11.237], [1.204, 0.774, 10.467], [1.383, 8.0, 14.95], [10.257, 3.971, 10.744], [4.453, 9.65, 7.18], [9.694, 2.514, 14.726], [8.537, 1.467, 6.732], [9.011, 6.285, 11.532], [3.969, 7.794, 12.591], [7.376, 3.233, 5.419], [0.946, 4.693, 7.42], [2.627, 3.315, 13.24], [6.157, 0.139, 11.07], [6.876, 3.673, 9.342], [5.668, 2.308, 6.944], [8.315, 1.681, 14.544], [0.81, 2.561, 10.798], [7.638, 4.477, 6.46], [7.62, 4.574, 10.426], [6.958, 2.119, 9.789], [7.037, 1.801, 6.204], [3.736, 7.984, 9.239], [2.849, 2.496, 15.947], [0.006, 10.34, 9.913], [4.227, 7.091, 6.832], [0.634, 2.072, 7.012], [2.06, 8.692, 7.314], [5.988, 5.246, 14.611], [6.886, 6.385, 16.789], [4.29, 6.78, 11.356], [8.526, 0.597, 13.372], [10.272, 1.972, 12.036], [4.051, 6.085, 16.402], [10.15, 5.696, 7.444], [8.817, 7.375, 12.682], [1.544, 3.213, 7.75], [5.978, 0.838, 9.591], [6.539, 0.26, 5.827], [0.088, 8.867, 9.146], [5.784, 6.479, 8.809], [7.687, 3.846, 7.958], [4.573, 2.698, 8.07], [6.38, 9.156, 11.683], [4.996, 7.282, 9.954], [0.469, 8.68, 7.564], [9.09, 5.178, 6.319], [6.213, 8.212, 10.406], [5.279, 3.87, 8.984], [5.078, 8.955, 12.661], [10.352, 9.984, 6.788], [2.057, 3.017, 11.822], [9.903, 0.499, 12.482], [9.738, 0.863, 8.919], [1.06, 8.726, 13.474], [5.798, 6.813, 7.202], [9.186, 5.101, 10.404], [4.536, 1.378, 9.025], [9.944, 0.983, 7.318], [3.575, 8.362, 7.65], [7.689, 8.537, 12.442], [6.461, 5.6, 6.373], [5.318, 8.399, 15.668], [6.073, 9.755, 7.043], [2.438, 8.396, 12.646], [9.519, 5.755, 8.937], [6.605, 8.215, 6.891], [3.15, 3.108, 7.409], [6.627, 10.364, 8.459], [1.504, 2.949, 9.337], [10.481, 7.232, 7.047], [4.573, 1.183, 22.716], [0.582, 10.299, 13.506], [1.071, 7.904, 24.105], [1.068, 9.158, 22.522], [8.499, 0.871, 15.991], [6.32, 5.319, 23.005], [2.673, 4.757, 20.806], [1.073, 6.432, 22.718], [6.319, 3.944, 24.475], [8.067, 9.16, 22.522], [9.82, 5.321, 23.005], [4.572, 2.652, 24.107], [4.247, 10.14, 18.663], [0.938, 3.759, 20.44], [0.277, 1.385, 15.926], [9.416, 2.546, 20.219], [8.07, 6.435, 22.715], [6.327, 5.203, 20.89], [6.27, 2.768, 20.098], [1.074, 3.906, 22.525], [4.272, 3.349, 13.219], [6.399, 10.301, 20.864], [3.196, 6.708, 18.382], [1.323, 8.733, 20.442], [2.716, 0.904, 18.929], [2.822, 1.504, 24.533], [2.82, 3.945, 24.484], [2.947, 8.446, 17.183], [7.866, 3.773, 20.435], [9.816, 1.506, 24.532], [2.822, 6.756, 24.533], [6.337, 7.804, 20.62], [9.541, 5.105, 16.17], [6.491, 6.415, 19.121], [4.302, 3.143, 15.957], [6.32, 9.196, 24.48], [8.071, 1.188, 22.707], [4.571, 6.434, 22.714], [2.857, 10.301, 20.829], [9.818, 0.07, 23.006], [2.54, 6.307, 14.987], [6.319, 6.753, 24.532], [9.82, 6.756, 24.531], [4.576, 9.159, 22.52], [4.568, 3.907, 22.524], [2.82, 0.07, 23.005], [3.188, 7.756, 20.268], [1.071, 9.899, 18.783], [1.07, 1.182, 22.722], [4.767, 9.096, 20.406], [4.572, 7.904, 24.105], [9.898, 5.11, 20.905], [2.821, 9.197, 24.474], [8.07, 2.654, 24.101], [4.611, 3.88, 20.324], [8.525, 10.318, 18.63], [8.07, 3.912, 22.519], [6.325, 1.503, 24.53], [8.07, 7.904, 24.106], [9.819, 3.947, 24.476], [6.323, 0.067, 23.004], [8.195, 8.64, 16.073], [10.053, 7.372, 17.222], [9.762, 6.491, 19.218], [8.082, 9.114, 20.39], [8.103, 7.679, 18.914], [1.07, 2.655, 24.109], [2.316, 2.141, 14.43], [2.821, 5.317, 23.01], [9.815, 9.197, 24.478], [9.913, 7.883, 20.648], [3.586, 2.598, 19.251], [6.147, 10.351, 17.149], [9.772, -0.114, 20.882], [8.103, 5.125, 18.964], [5.524, 6.635, 15.613], [6.909, 2.438, 14.47], [10.01, 1.05, 19.364], [0.979, 8.566, 17.088], [8.574, 6.838, 15.974], [10.326, 7.928, 12.878], [0.289, 9.924, 16.274], [5.47, 3.546, 14.531], [8.45, 6.752, 14.179], [4.64, 5.355, 18.94], [2.532, 1.165, 16.827], [2.134, 4.712, 13.963], [0.422, 4.644, 18.672], [4.823, 9.146, 17.203], [1.462, 3.309, 16.421], [0.505, 4.7, 16.928], [7.85, 10.06, 16.976], [5.076, 7.83, 18.42], [1.237, 7.244, 18.98], [1.203, 1.825, 19.961], [10.238, 1.798, 17.72]]}, "run_times": ["melt and quench of 2 cells with the learned potential PET-MAD, 64 runs (168 atoms): 2,103 to 5,665 s each on 4 vCPUs (AMD EPYC, Intel Xeon).", "r²SCAN relaxation, 126 runs (168 atoms): 106 to 608 s each on 16 vCPUs (AMD EPYC, Intel Xeon).", "HSE06 single point, 4 runs (168 atoms): 455 to 755 s each on 16 vCPUs (AMD EPYC)."]}